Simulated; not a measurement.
{"formula": "YScN2", "space_group": "R-3m", "property": "orbital make-up of the electronic states", "method": {"name": "r²SCAN, with Löwdin's projections of the states", "program": "our DFT code", "known_error": "In our tests on 61 crystals, our DFT code and VASP agreed within 0.05 eV on a centre and 1 point on a share nine times in ten, but another choice of orbitals often changes a share by 10 to 60% of itself, and typically moves a centre by 0.1 eV, or by 0.3 for an early metal's d and 0.7 for a metal's p."}, "notes": ["Our DFT code projects the states on free atoms' orbitals, made orthogonal by Löwdin's method, and our own script averages over energy, so counts and shares are approximate.", "A shell's centre is the mean energy of the middle 80% of its filled states, over all its element's atoms, and its marks are the means around their 10% and 90% points. Its count includes its share of the bonds, so a formally empty shell has one too.", "What a shell has below the lowest energy that is counted, as in the 2s bands of N, O and F, is left out, so its count can be short.", "Energies are from the valence-band top, and states are counted down to −12 eV. A shell may have gaps between its marks, so its centre is a mean and needn't be a level. Weight in a distant band can pull a mark far out, and the centre too.", "The shares of the highest filled and the lowest empty state are means over any states that are degenerate with them. Those within 0.3 eV can differ, since a flatter band nearby can outweigh that state.", "The rest of the states lies in shells that aren't named, such as most elements' outer s, or in no orbital, as between the atoms. Most metals' empty p shells aren't projected on, so their neighbours' counts and shares take in part of that weight.", "The d shells of Y and Sc are wide enough to take in part of the neighbours' states, so their weight in the filled states can be too high."], "caution": "The crystal's structure or ground state is in some doubt; see the notes after the results.", "structure": {"cell": {"a": 3.326, "c": 16.288}, "sites": [["Y", "3a", 0, 0, 0], ["Sc", "3b", 0, 0, 0.5], ["N", "6c", 0, 0, 0.2452]], "relaxed_in": "r²SCAN", "starting_structure": "a calculated one from the Materials Project"}, "values": {"filled_shells": {"Y 4d": {"electrons_per_atom": 1.5, "centre_eV": -2.36, "lower_mark_eV": -3.7, "upper_mark_eV": -1.3}, "Sc 3d": {"electrons_per_atom": 1.3, "centre_eV": -2.16, "lower_mark_eV": -3.5, "upper_mark_eV": -1.3}, "N 2p": {"electrons_per_atom": 4.2, "centre_eV": -2.13, "lower_mark_eV": -3.5, "upper_mark_eV": -1.0}}, "shares_within_0.3_eV_of_the_valence_band_top_percent": {"N 2p": 92, "Y 4d": 3, "Sc 3d": 3, "the rest": 3}, "shares_within_0.3_eV_of_the_conduction_band_bottom_percent": {"Y 4d": 47, "Sc 3d": 45, "N 2p": 7, "the rest": 1}, "shares_of_the_highest_filled_state_percent": {"N 2p": 97, "the rest": 3}, "shares_of_the_lowest_empty_state_percent": {"Y 4d": 51, "Sc 3d": 47, "the rest": 1}}, "ground_state": {"method": "r²SCAN", "program": "our DFT code", "energy_above_hull_meV_per_atom": 59, "magnetic_order": "none"}, "notes_on_the_results": {"notes": ["The remaining notes are on the crystal's structure and ground state.", "In r²SCAN, a gap as narrow as this crystal's is often half the real one, or less."]}, "run_times": {"this_property": ["Our DFT code, r²SCAN single point with density of states (4 atoms, 10×10×10 k-mesh, 20×20×20 k-mesh for the density of states): 28 s on 4 vCPUs (Intel Xeon)."]}}